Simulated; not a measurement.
{"material": "amorphous SiO₂/largely crystalline HfO₂ with an oxide layer of 50% Sr and 50% Y", "family": "dipole layers between amorphous silica and largely crystalline hafnia", "design": {"dopant": "Sr", "codopant": "Y", "share": 50}, "added_cations_1e14_per_cm2": {"Sr": 3.63, "Y": 3.63}, "method": "Learned potentials made this structure. NEP89 quenched the two films, and PET-MAD relaxed them, and then, with every mass set to 25 u, melted the middle of the stack at 5000 K, held it at 3200 K for 4.5 ps, cooled it to 1400 K in 9 ps and then to 100 K, and relaxed it. r²SCAN at 500 eV (PAW, Γ point, dipole correction) then relaxed it for up to 12 steps, towards 0.12 eV/Å. Atoms tagged 0 stayed where the potentials put them, and those tagged 2 moved as one body. The undoped stacks' and crystalline oxides' values were calculated beforehand in the DFT code, with the same PAW files. A threshold shift is the vacuum step of a blank, which is the same stack with a layer of HfO₂, less this stack's.", "check_against_measurements": "This method missed its check: for six elements, differences between mean shifts were 0.32 V off, where 0.25 was allowed and predicting no change gives 0.44. That supports a large change's direction, and not its size. The other quantities are unchecked. Measured with Sr alone, in other stacks: the most negative of five caps of unknown dose (Kirsch et al., Applied Physics Letters, 2008), whose shifts were 0.25 to 0.6 V in size (Sivasubramani et al., VLSI Symposium 2007). Measured with Y alone, in other stacks: −0.14 V for 0.1 nm of its oxide, and −0.22 V for 0.7 nm (Zheng et al., IEEE Transactions on Electron Devices, 2022).", "limits": "There is no silicon channel, gate metal or fixed charge, and the layer was put at the interface by hand. The potentials have no explicit long-range electrostatics. PET-MAD's energies favour large dipoles more than r²SCAN's do, so it probably exaggerates differences between layers. The slab's free faces can set its gap. The melt's height is fixed by an assumed volume for each oxide, which the added thickness mostly repeats.", "note": "This is one small glass. Its step scatters from glass to glass by 0.6 to 1.2 V, depending on the layer, so only the mean of many is a prediction. A state's shares are as the DFT code divides it among the atoms, and another division would give other shares.", "zero_of_the_shifts": "The blank only adds HfO₂ to HfO₂, which should shift nothing, yet its vacuum step lies 0.26 ± 0.05 V from that of the stack with no layer, for an unknown cause. So the zero of these shifts is unsure by about that much, and those from the blank were mostly more negative than the measured ones.", "threshold_shift_of_all_cells_V": {"mean": -0.611, "standard_error": 0.078, "cells": 128, "mean_from_the_stack_with_no_layer": -0.346}, "r2SCAN": {"vacuum_step_hafnia_less_silica_eV": -1.639, "slab_gap_eV": 3.61, "highest_filled_state_shares": {"O": 0.94, "Si": 0.04, "Hf": 0.0, "Y": 0.0, "Sr": 0.03}, "lowest_empty_state_shares": {"O": 0.43, "Si": 0.0, "Hf": 0.57, "Y": 0.0, "Sr": 0.0}, "threshold_shift_V": 0.548, "largest_force_left_eV_per_angstrom": 0.102, "dopants": {"Sr": {"effective_coordination_number": 5.06, "oxygen_bond_angstrom": 2.488, "share_of_its_oxygens_on_Si": 0.33, "share_of_its_oxygens_on_Hf": 0.76}, "Y": {"effective_coordination_number": 5.52, "oxygen_bond_angstrom": 2.262, "share_of_its_oxygens_on_Si": 0.26, "share_of_its_oxygens_on_Hf": 0.79}}, "Si_O_Si_bridges": 43, "oxygens_on_one_Si": 10, "O_O_bonds": 0}, "structure_from_the_learned_potentials": {"cell_angstrom": [10.5, 10.5, 29.0], "elements": "O O O Si O O Si Si O O O O O O Si O O Si Si O O O Si O O Si Si Si Si O O O Si Si O O O O O O O O O Si O Si O O O O O O Si Si Si O Si O Si O Si O O Si O Si Si O O O O O O O Hf Hf O O O Hf O O O Hf O Hf Hf O O O O Hf O Hf O O Hf O Hf O Hf O O Hf O Hf O O O O O O Hf O O O O Hf Hf Hf O O O O O Hf O Hf O O O Hf Hf Hf O O Hf O Hf O O O O O Y O O O Sr O Y Sr O O O Y O O Sr O Sr Y", "tags": "010101000100110001111001111100000010100001110011001100111000000011110011212111122111122221111111211112222122122221112211222111121211211221221121111111111111111111", "positions_angstrom": [[1.491, 1.993, 8.663], [1.634, 4.119, 10.038], [9.067, 2.102, 5.157], [4.094, 8.377, 11.881], [9.126, 8.83, 7.315], [0.96, 7.42, 14.582], [10.117, 4.784, 8.039], [3.852, 3.66, 6.326], [1.049, 8.034, 7.382], [5.73, 8.373, 9.35], [8.272, 7.332, 5.315], [5.706, 0.946, 7.884], [7.607, 2.084, 9.704], [0.842, 9.978, 8.751], [5.2, 6.271, 6.941], [8.322, 10.027, 5.12], [3.523, 3.583, 7.886], [0.879, 0.799, 9.644], [3.238, 4.304, 13.385], [9.74, 3.015, 11.351], [4.847, 4.373, 13.21], [2.605, 4.09, 5.414], [10.39, 8.672, 8.318], [2.348, 3.4, 12.347], [10.489, 5.385, 12.005], [8.77, 1.765, 10.869], [6.351, 9.218, 10.56], [0.223, 4.255, 10.898], [1.323, 4.971, 5.788], [8.034, 4.657, 5.511], [4.728, 7.453, 5.935], [4.507, 6.543, 8.388], [7.152, 0.854, 8.635], [3.943, 8.838, 6.231], [3.445, 7.948, 10.435], [4.949, 4.838, 6.236], [9.817, 4.766, 9.587], [9.481, 3.463, 7.335], [6.614, 1.457, 5.438], [8.233, 0.871, 7.416], [0.058, 4.29, 5.049], [7.284, 10.185, 9.723], [2.668, 5.817, 13.515], [4.197, 7.984, 9.002], [1.112, 4.947, 7.417], [1.286, 8.006, 5.769], [9.83, 0.87, 10.06], [1.738, 0.95, 11.076], [4.82, 10.1, 5.804], [6.773, 6.34, 7.202], [5.176, 7.35, 12.574], [9.943, 7.894, 9.602], [9.26, 3.594, 5.718], [5.319, 1.043, 6.294], [2.602, 3.093, 9.158], [2.857, 8.475, 12.905], [2.896, 1.958, 11.689], [9.29, 6.03, 7.4], [9.034, 8.709, 5.69], [0.013, 8.662, 5.041], [8.076, 6.075, 6.318], [2.578, 8.879, 5.38], [1.52, 6.485, 5.292], [8.101, 0.973, 5.793], [5.082, 9.682, 11.509], [2.474, 7.358, 14.06], [6.753, 7.645, 12.984], [7.297, 8.315, 11.522], [3.565, 8.89, 7.81], [4.25, 2.17, 5.898], [3.724, 1.348, 12.935], [8.19, 1.019, 12.196], [6.871, 5.432, 23.253], [9.733, 7.16, 18.826], [4.159, 5.669, 23.353], [6.943, 0.355, 17.13], [7.881, 4.997, 17.598], [0.256, 1.964, 21.158], [1.716, 8.852, 17.479], [4.276, 1.766, 23.392], [8.183, 0.318, 23.395], [3.114, 0.957, 16.01], [5.871, 8.906, 17.264], [9.56, 1.874, 19.337], [9.768, 3.974, 18.986], [6.941, 7.36, 22.566], [1.377, 3.625, 21.783], [5.238, 7.382, 23.785], [10.457, 3.55, 23.372], [6.29, 2.24, 13.836], [3.246, 9.401, 21.294], [8.654, 5.548, 19.501], [4.004, 9.913, 18.619], [5.57, 8.697, 19.276], [8.272, 1.486, 21.014], [0.117, 2.103, 17.478], [9.534, 9.14, 23.188], [2.337, 3.842, 20.064], [3.222, 5.533, 19.43], [1.783, 0.278, 19.828], [6.292, 3.455, 17.992], [8.0, 8.118, 23.959], [8.286, 6.242, 21.421], [9.149, 5.169, 22.946], [5.666, 2.016, 21.959], [4.385, 1.937, 14.772], [2.69, 2.176, 22.31], [4.87, 5.456, 21.538], [9.235, 7.109, 15.778], [2.305, 5.082, 22.79], [2.954, 0.058, 23.552], [8.458, 9.073, 21.477], [6.361, 3.938, 21.804], [7.614, 6.252, 13.117], [1.804, 7.05, 20.167], [7.148, 7.355, 19.139], [10.232, 6.829, 23.432], [4.149, 8.996, 23.022], [6.586, 4.374, 14.355], [9.481, 3.691, 16.814], [4.606, 3.717, 23.867], [5.467, 0.077, 23.512], [7.994, 3.356, 22.851], [8.348, 9.329, 17.409], [9.891, 10.446, 19.122], [8.71, 8.896, 19.357], [2.289, 5.768, 17.786], [9.361, 1.861, 22.729], [4.638, 4.454, 18.459], [0.182, 0.412, 23.339], [8.508, 4.012, 14.963], [7.237, 0.503, 13.902], [6.803, 0.176, 21.886], [2.446, 8.912, 19.374], [5.67, 3.449, 15.994], [2.852, 7.41, 23.248], [1.663, 0.28, 21.819], [6.946, 10.168, 19.622], [1.269, 6.887, 22.041], [5.774, 8.83, 21.619], [7.061, 4.12, 19.978], [10.494, 5.189, 21.355], [0.811, 8.856, 22.155], [8.023, 2.122, 17.915], [7.381, 7.228, 16.676], [3.447, 7.635, 15.32], [4.102, 7.396, 19.317], [8.287, 0.717, 15.526], [8.512, 6.495, 10.523], [3.619, 2.456, 10.286], [9.844, 5.781, 14.152], [10.454, 10.418, 16.537], [6.981, 8.862, 14.013], [3.082, 3.54, 14.829], [6.156, 6.001, 15.398], [3.889, 9.489, 16.39], [5.656, 0.324, 15.465], [5.526, 1.639, 18.019], [2.985, 1.901, 18.386], [0.284, 4.884, 16.046], [3.957, 5.372, 16.164], [0.641, 6.925, 16.936]]}, "structure_after_r2SCAN": {"cell_angstrom": [10.5, 10.5, 29.0], "elements": "O O O Si O O Si Si O O O O O O Si O O Si Si O O O Si O O Si Si Si Si O O O Si Si O O O O O O O O O Si O Si O O O O O O Si Si Si O Si O Si O Si O O Si O Si Si O O O O O O O Hf Hf O O O Hf O O O Hf O Hf Hf O O O O Hf O Hf O O Hf O Hf O Hf O O Hf O Hf O O O O O O Hf O O O O Hf Hf Hf O O O O O Hf O Hf O O O Hf Hf Hf O O Hf O Hf O O O O O Y O O O Sr O Y Sr O O O Y O O Sr O Sr Y", "tags": "010101000100110001111001111100000010100001110011001100111000000011110011212111122111122221111111211112222122122221112211222111121211211221221121111111111111111111", "positions_angstrom": [[1.491, 1.993, 8.663], [1.521, 4.181, 9.94], [9.067, 2.102, 5.157], [3.97, 8.497, 11.793], [9.126, 8.83, 7.315], [0.689, 7.594, 14.307], [10.117, 4.784, 8.039], [3.852, 3.66, 6.326], [1.049, 8.034, 7.382], [5.713, 8.333, 9.402], [8.272, 7.332, 5.315], [5.706, 0.946, 7.884], [7.549, 2.099, 9.682], [0.798, 10.008, 8.715], [5.2, 6.271, 6.941], [8.322, 10.027, 5.12], [3.523, 3.583, 7.886], [0.826, 0.82, 9.613], [2.942, 4.452, 13.251], [9.677, 3.052, 11.338], [4.545, 4.41, 13.031], [2.605, 4.09, 5.414], [10.39, 8.672, 8.318], [2.046, 3.469, 12.273], [10.385, 5.48, 11.917], [8.723, 1.804, 10.839], [6.296, 9.27, 10.565], [0.136, 4.312, 10.866], [1.323, 4.971, 5.788], [8.034, 4.657, 5.511], [4.728, 7.453, 5.935], [4.507, 6.543, 8.388], [7.152, 0.854, 8.635], [3.943, 8.838, 6.231], [3.355, 8.005, 10.366], [4.949, 4.838, 6.236], [9.702, 4.791, 9.564], [9.481, 3.463, 7.335], [6.614, 1.457, 5.438], [8.233, 0.871, 7.416], [0.058, 4.29, 5.049], [7.268, 10.162, 9.691], [2.471, 6.005, 13.306], [4.182, 7.982, 8.99], [1.112, 4.947, 7.417], [1.286, 8.006, 5.769], [9.776, 0.914, 10.017], [1.655, 0.975, 11.048], [4.82, 10.1, 5.804], [6.773, 6.34, 7.202], [5.014, 7.451, 12.488], [9.963, 7.909, 9.615], [9.26, 3.594, 5.718], [5.319, 1.043, 6.294], [2.543, 3.151, 9.132], [2.694, 8.673, 12.75], [2.731, 2.057, 11.656], [9.29, 6.03, 7.4], [9.034, 8.709, 5.69], [0.013, 8.662, 5.041], [8.076, 6.075, 6.318], [2.578, 8.879, 5.38], [1.52, 6.485, 5.292], [8.101, 0.973, 5.793], [4.991, 9.791, 11.436], [2.218, 7.539, 13.852], [6.577, 7.674, 12.976], [7.216, 8.418, 11.582], [3.565, 8.89, 7.81], [4.25, 2.17, 5.898], [3.571, 1.482, 12.888], [8.087, 1.048, 12.127], [6.459, 5.713, 22.94], [9.401, 7.384, 18.547], [3.747, 5.95, 23.04], [6.608, 0.575, 16.948], [7.552, 5.216, 17.308], [-0.14, 2.228, 20.869], [1.384, 9.118, 17.179], [3.864, 2.047, 23.079], [7.771, 0.598, 23.082], [2.844, 1.226, 15.797], [5.533, 9.127, 16.978], [9.234, 2.07, 19.056], [9.405, 4.168, 18.738], [6.528, 7.64, 22.253], [0.965, 3.906, 21.47], [4.825, 7.663, 23.472], [10.045, 3.83, 23.059], [6.129, 2.42, 13.635], [2.832, 9.676, 20.997], [8.314, 5.783, 19.216], [3.675, 10.164, 18.348], [5.229, 8.899, 18.97], [7.867, 1.74, 20.707], [-0.222, 2.291, 17.214], [9.121, 9.42, 22.875], [1.933, 4.129, 19.766], [2.869, 5.793, 19.144], [1.449, 0.604, 19.516], [5.981, 3.704, 17.747], [7.587, 8.398, 23.646], [7.874, 6.523, 21.108], [8.737, 5.45, 22.633], [5.254, 2.297, 21.646], [4.193, 2.212, 14.662], [2.278, 2.457, 21.997], [4.457, 5.737, 21.225], [8.976, 7.318, 15.513], [1.893, 5.363, 22.476], [2.542, 0.339, 23.239], [8.046, 9.354, 21.164], [5.949, 4.219, 21.491], [7.428, 6.253, 12.886], [1.45, 7.326, 19.868], [6.8, 7.583, 18.832], [9.82, 7.11, 23.119], [3.736, 9.277, 22.709], [6.377, 4.549, 14.048], [9.156, 3.891, 16.568], [4.194, 3.997, 23.554], [5.055, 0.358, 23.199], [7.582, 3.637, 22.538], [8.052, 9.552, 17.127], [9.576, 10.631, 18.9], [8.37, 9.106, 19.062], [2.001, 5.994, 17.474], [8.948, 2.142, 22.416], [4.307, 4.682, 18.215], [-0.231, 0.692, 23.026], [8.258, 4.166, 14.718], [6.952, 0.639, 13.742], [6.391, 0.457, 21.573], [2.094, 9.211, 19.075], [5.435, 3.743, 15.737], [2.44, 7.69, 22.935], [1.25, 0.561, 21.506], [6.591, 10.416, 19.229], [0.857, 7.168, 21.728], [5.362, 9.111, 21.306], [6.695, 4.38, 19.696], [10.071, 5.47, 21.028], [0.399, 9.136, 21.842], [7.672, 2.335, 17.691], [7.085, 7.538, 16.298], [3.134, 7.837, 15.145], [3.726, 7.655, 18.981], [7.976, 0.948, 15.331], [8.312, 6.605, 10.288], [3.523, 2.576, 10.312], [9.602, 5.928, 13.946], [10.152, 10.64, 16.193], [6.799, 8.863, 14.05], [2.794, 3.774, 14.727], [5.921, 6.26, 14.982], [3.556, 9.739, 16.134], [5.368, 0.516, 15.227], [5.158, 1.907, 17.687], [2.614, 2.222, 18.075], [-0.026, 5.089, 15.858], [3.765, 5.651, 15.929], [0.345, 7.159, 16.68]]}, "run_times": ["melt and quench of 2 cells with the learned potential PET-MAD, 64 runs (162 atoms): 1,998 to 7,492 s each on 4 vCPUs (AMD EPYC, Intel Xeon).", "r²SCAN relaxation, 128 runs (162 atoms): 122 to 1,138 s each on 16 vCPUs (AMD EPYC, Intel Xeon).", "HSE06 single point, 4 runs (162 atoms): 464 to 1,174 s each on 16 vCPUs (AMD EPYC, Intel Xeon)."]}